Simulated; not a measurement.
{"formula": "NaCeIn2I6", "space_group": "R3", "property": "relaxed structure and formation energy", "method": {"name": "r²SCAN+U (U = 1 eV on Ce)", "program": "dft", "known_error": "On oxides and halides of Ce and uranium in our tests, it missed measured formation enthalpies by 0.04 eV per atom on average."}, "notes": ["A learned potential took the relaxation's first steps, and DFT finished it. No distortion of lower symmetry was looked for, except any that an order of spins or orbitals brings, so the crystal may be unstable against one.", "The hull is built from a list of measured and predicted phases of these elements, in the same method. Most of those were relaxed by a learned potential and then loosely by DFT, which in a few left the potential's cell as it was.", "The energies of the metals with a U, and of O₂, F₂ and Cl₂, each have a shift that is fitted to measured formation enthalpies.", "A label such as In1 counts that element's sites, in the structure's order.", "Our list of phases has no other structure of this formula, so none was compared.", "The electrons with a U may settle in several states, and this is the lowest that a search found in this cell. The moment on Ce is the spin alone, without the orbital moment, which opposes the spin and is usually larger.", "In our tests on UO₂, CeO₂ and CeF₃, the gap in r²SCAN+U was about 1 to 3 eV too narrow (against the measured gaps in Chen and Kaltsoyannis, J. Phys. Chem. C 126, 11426, 2022; Lukens et al., Chemical Science, 2023; and Itoh et al., Journal of Luminescence, 2009).", "r²SCAN+U can choose the wrong magnetic order, or give one to a crystal that really has none."], "caution": "Some of these results are doubtful; see the notes after them.", "structure": {"cell": {"a": 8.522, "c": 21.514}, "sites": [["Na", "3a", 0, 0, 0], ["Ce", "3a", 0, 0, 0.495], ["In", "3a", 0, 0, 0.2918], ["In", "3a", 0, 0, 0.7972], ["I", "9b", 0.067, 0.3404, 0.5722], ["I", "9b", 0.0642, 0.7084, 0.0707]], "relaxed_in": "r²SCAN+U (U = 1 eV on Ce)", "before_relaxation": {"source": "a calculated one from the Alexandria database", "space_group": "R3", "cell": {"a": 8.534, "c": 21.904}, "sites": [["Na", "3a", 0, 0, 0], ["Ce", "3a", 0, 0, 0.4947], ["In", "3a", 0, 0, 0.294], ["In", "3a", 0, 0, 0.7995], ["I", "9b", 0.0614, 0.337, 0.5715], ["I", "9b", 0.0616, 0.7038, 0.0718]]}}, "values": {"formation_energy_eV_per_atom": -1.179, "energy_above_hull_meV_per_atom": 31, "band_gap_eV": 1.84, "gap_is_direct": false, "least_direct_gap_eV": 1.89, "density_g_per_cm3": 4.25, "volume_Å3_per_atom": 45.1, "magnetic_order": "ferromagnetic", "kind_of_order_is_decided_in_this_method": false, "net_moment_μB_per_formula_unit": 1.0, "dimensions_of_bonding": 3, "is_polar": true, "nearest_neighbours_Å": {"Ce–I": 3.14, "Na–I": 3.19, "In–I": 3.46}, "neighbours": {"Na": "6 I (3 at 3.19 and 3 at 3.27 Å) [NaI₆ octahedron, angles 85 to 99°]", "Ce": "6 I (3 at 3.14 and 3 at 3.17 Å) [CeI₆ octahedron, angles 86 to 95°]", "In1": "6 I (3 at 3.47 and 3 at 3.57 Å) [InI₆ octahedron, angles 77 to 110°]", "In2": "6 I (3 at 3.46 and 3 at 3.54 Å) [InI₆ octahedron, angles 77 to 108°]", "I1": "1 Ce at 3.14 Å, 1 Na at 3.27 Å and 2 In at 3.46 and 3.57 Å", "I2": "1 Ce at 3.17 Å, 1 Na at 3.19 Å and 2 In at 3.47 and 3.54 Å"}, "lowest_mixture_of_other_formulas": [{"formula": "CeIn2I5", "space_group": "Pnma", "share_of_atoms": 0.8, "formation_energy_eV_per_atom": -1.142, "structure_is_from": "Alexandria"}, {"formula": "NaI", "space_group": "Fm-3m", "share_of_atoms": 0.2, "formation_energy_eV_per_atom": -1.484, "structure_is_from": "the Materials Project"}], "energy_above_that_mixture_meV_per_atom": 31}, "notes_on_the_results": {"notes": ["Through its 6 I, Na shares a face with 1 In, edges with 3 In, and corners with 6 Ce and 3 In. Through its 6 I, Ce shares a face with 1 In, edges with 3 In, and corners with 6 Na and 3 In. Through its 6 I, In1 shares a face with 1 Ce, edges with 3 Na, and corners with 3 Ce and 6 In (In–I–In 118 to 123°). Through its 6 I, In2 shares a face with 1 Na, edges with 3 Ce, and corners with 3 Na and 6 In (In–I–In 118 to 123°).", "The formation energy is relative to bcc Na, Ce's fitted energy, tetragonal In and solid I₂.", "The magnetic order is undecided, since the lowest states are too close to rank with confidence. The spins lie 8.5 Å or more apart and hardly couple, so they would be paramagnetic at all but the lowest temperatures.", "Occupations of the f shells' natural orbitals, out of 1 for each spin, with U = 1 eV on Ce: Ce, majority 1.00, 0.04 × 3, 0.01 × 3 and minority 0.02 × 3, 0.01 × 3, 0.00.", "The band gap runs from the top of the valence bands at Γ in the minority spin to the bottom of the conduction bands at the zone-boundary point k = (0.5, 0, 0.5) in the other. The least direct gap within one spin lies at Γ. The calculation leaves out spin–orbit coupling, which may narrow its gap. In our tests on 207 iodides, it took 0.2 eV off the gap in the median, and up to 0.5. Here k is in the reciprocal axes of the conventional cell.", "Its bands and formation energy have no values with spin–orbit coupling, since the further runs for that didn't find the crystal's magnetic state again. In r²SCAN+U their gaps are 1.80 eV with it and 1.84 eV without it, on their own k-mesh."]}, "run_times": {"relaxation_and_ground_state": ["The learned potential PET-MAD, first guess at the structure, which DFT may not use (10 atoms): 8 s on 4 vCPUs (AMD EPYC).", "r²SCAN+U single point, 8 runs: from 29 s (10 atoms, 3×3×3 k-mesh, light settings) to 3.8 min (10 atoms, 3×3×3 k-mesh, spin-polarised) on 4 vCPUs (Intel Xeon), summing to 9.3 min.", "r²SCAN+U single point, 2 runs (20 atoms, 16 k-points, spin-polarised, light settings): 45 to 56 s each on 16 vCPUs (Intel Xeon).", "r²SCAN+U search for the lowest filling of the orbitals, 2 runs (10 atoms, 9 k-points, spin-polarised, light settings): 35 s to 1.8 min each on 4 vCPUs (Intel Xeon).", "r²SCAN+U relaxation, 4 runs (spin-polarised): from 91 s (10 atoms, 3×3×3 k-mesh, 8 steps) to 6.8 min (20 atoms, 64 k-points, 2 steps) on 16 vCPUs (Intel Xeon), summing to 16 min.", "r²SCAN+U single point with band energies, 2 runs (10 atoms, 128 k-points, spin-polarised): 4.4 min (bands at 43 k-points) and 5.3 min (bands at 35 k-points) on 16 vCPUs (Intel Xeon).", "r²SCAN+U single point with band energies (10 atoms, 16 k-points, bands at 9 k-points, spin-polarised): 2.7 min on 4 vCPUs (Intel Xeon).", "r²SCAN+U+SOC single point with band energies (10 atoms, 16 k-points, bands at 9 k-points): 92 s on 16 vCPUs (Intel Xeon).", "Together these used 8.7 vCPU-hours."]}}